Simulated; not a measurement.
{"formula": "Pu5Si3", "space_group": "I4/mcm", "property": "electric field gradients and quadrupole couplings", "method": {"name": "r²SCAN", "program": "dft", "known_error": "In our tests on 74 crystals, none a known magnet or with a U, 83 quadrupole couplings lay typically 10% from the measured ones, but small ones can be far off, and in four salts with nearly degenerate d orbitals Fe's Mössbauer splittings were mostly 1.6 to 3 times too large."}, "notes": ["The gradients are for atoms at rest. Vzz is the tensor's principal value of largest size. A site's number counts its element's sites in the structure's order.", "Spin–orbit coupling is left out, which can move the gradients at and beside Pu. In our tests it moved some heavy elements' by next to nothing, and Bi's in Bi₂Se₃ by over half.", "The gradients are those of the magnetic state, whose order, uneven filling of the orbitals or slight distortion can give a site a gradient or an asymmetry that the structure's symmetry forbids. Where it makes a site's atoms differ, the largest is given.", "The remaining notes are on the crystal's structure and ground state.", "A partly filled 5f shell has several states in r²SCAN, and a calculation can end in one that is up to 0.1 eV per atom above the lowest, with another gap and another ranking of the magnetic orders. In our tests, r²SCAN's volumes for metals with moments on plutonium ran from 6% too small to 10% too large.", "The ground state's moments on plutonium are the spins alone, without the orbital moments that spin–orbit coupling brings. The real moments on plutonium, and their order, may be quite different, and in many such metals they vanish.", "DFT can miss strong correlation in the 5f bands of plutonium, so the real states at the Fermi level may be quite different.", "r²SCAN can give a metal moments that are too large, or that the real one lacks, and can choose the wrong order."], "caution": "Some of these results are doubtful; see the notes after them.", "structure": {"cell": {"a": 11.579, "c": 5.569}, "sites": [["Pu", "4b", 0, 0.5, 0.25], ["Pu", "16k", 0.0851, 0.2147, 0], ["Si", "4a", 0, 0, 0.25], ["Si", "8h", 0.1587, 0.6587, 0]], "relaxed_in": "r²SCAN", "starting_structure": "a measured one from the Crystallography Open Database"}, "values": {"sites": {"Pu1": {"Vzz_1e21_V_per_m2": null}, "Pu2": {"Vzz_1e21_V_per_m2": null}, "Si1": {"Vzz_1e21_V_per_m2": 5.6, "asymmetry": 0.0, "Vzz_axis": "along c (towards a neighbouring Si)"}, "Si2": {"Vzz_1e21_V_per_m2": -1.38, "asymmetry": 0.64, "Vzz_axis": "at right angles to c"}}}, "ground_state": {"method": "r²SCAN", "program": "dft", "energy_above_hull_meV_per_atom": 0, "magnetic_order": "ferromagnetic"}, "notes_on_the_results": {"notes": ["In 10²¹ V/m², Vzz comes out as +98.8 (asymmetry 0.00) at Pu1 and −15.6 (asymmetry 0.08) at Pu2. That isn't given as a value, since the f shell may be partly filled, and this calculation can't be relied on for which of its orbitals are filled.", "By Löwdin's projections, Si1's p orbital along the axis of Vzz holds 0.75 electrons, and the two across it 0.97 each on average; Si2's p orbital along the axis of Vzz holds 0.90 electrons, and the two across it 0.91 each on average. These counts move charge from anions to cations, so they compare only between sites with like neighbours, and to about 0.03 electron. In our tests such counts followed large changes of a gradient, but not always those of about 10%.", "The remaining notes are on the crystal's structure and ground state.", "Its volume ends 5% larger than in the measured structure from which it began, which is beyond the usual error.", "Learned potentials relaxed some other structures of this formula and put them higher, and DFT didn't calculate them, so one may still be lower.", "Spin–orbit coupling takes the ground state's density of states at the Fermi level from 1.06 to 1.65 per eV per atom. So large a change may come from a sharp peak, and is then unreliable."]}, "run_times": {"this_property": ["r²SCAN single point with electric field gradients, 2 runs (16 atoms, spin-polarised): 88 s (320 k-points) and 3.8 min (648 k-points) on 16 vCPUs (AMD EPYC).", "r²SCAN single point (16 atoms, 320 k-points, spin-polarised): 2.0 min on 16 vCPUs (AMD EPYC).", "Together these used 1.9 vCPU-hours."]}}